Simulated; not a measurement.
{"formula": "Sr2TaVO6", "space_group": "P2_1/c", "property": "Bader charges", "method": {"name": "r²SCAN+U (U = 1 eV on V), with Bader's analysis of the density", "program": "our DFT code", "known_error": "In our tests on over 100 crystals, our DFT code's and VASP's mean charges of an element differed by 0.01 e in the median, and by about 0.3 e at most, in perchlorates, where our DFT code's match a calculation with all the electrons."}, "notes": ["A Bader charge is not an oxidation state: in a salt it's usually smaller, and in an alloy it also counts how the atoms share the space.", "Our own script averages the atoms' charges, and gives any maximum of the density on a bond between two like atoms of a non-metal or metalloid to those atoms.", "The values leave out spin–orbit coupling.", "The remaining notes are on the crystal's structure and ground state.", "The crystal's structure is within 0.1 Å of space group C2/m.", "In our tests on oxides, the gap in r²SCAN with a U missed measured ones by 0.5 eV on average, and was about as often too wide as too narrow.", "r²SCAN+U can choose the wrong magnetic order, or give one to a crystal that really has none."], "caution": "The crystal's structure or ground state is in some doubt; see the notes after the results.", "structure": {"cell": {"a": 5.644, "b": 5.622, "c": 9.671, "beta": 125.68}, "sites": [["Sr", "4e", 0.2485, 0.0012, 0.7503], ["Ta", "2a", 0, 0, 0], ["V", "2d", 0.5, 0, 0.5], ["O", "4e", 0.2201, 0.2531, 0.4769], ["O", "4e", 0.2293, 0.7488, 0.4781], ["O", "4e", 0.2937, 0.0007, 0.2504]], "relaxed_in": "r²SCAN+U (U = 1 eV on V)", "starting_structure": "a calculated one from the Alexandria database"}, "values": {"mean_charges_e": {"Sr": 1.63, "Ta": 2.95, "V": 1.99, "O": -1.37}, "mean_basin_volumes_Å3": {"Sr": 15.8, "Ta": 8.8, "V": 7.7, "O": 12.8}}, "ground_state": {"method": "r²SCAN+U", "program": "our DFT code", "energy_above_hull_meV_per_atom": 0, "magnetic_order": "antiferromagnetic"}, "notes_on_the_results": {"notes": ["The remaining notes are on the crystal's structure and ground state.", "In its magnetic order, a distortion strains the crystal by up to 0.3% and shifts atoms by up to 0.07 Å, which is averaged out in the structure that is given."]}, "run_times": {"this_property": ["Our DFT code, r²SCAN+U single point with Bader charges (40 atoms, 96 k-points, spin-polarised): 1.8 min on 16 vCPUs (AMD EPYC)."]}}